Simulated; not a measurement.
{"formula": "Ca3Y", "space_group": "R-3m", "property": "Bader charges", "method": {"name": "r²SCAN, with Bader's analysis of the density", "program": "our DFT code", "known_error": "In our tests on over 100 crystals, our DFT code's and VASP's mean charges of an element differed by 0.01 e in the median, and by about 0.3 e at most, in perchlorates, where our DFT code's match a calculation with all the electrons."}, "notes": ["Sites are numbered by element in the order of the structure's list, and are given only where an element's atoms differ by 0.05 e or more.", "A Bader charge is not an oxidation state: in a salt it's usually smaller, and in an alloy it also counts how the atoms share the space.", "Our own script averages the atoms' charges, and gives any maximum of the density on a bond between two like atoms of a non-metal or metalloid to those atoms.", "Electrons between the atoms, as in an electride, count as an atom's unless the density has a maximum there.", "The remaining notes are on the crystal's structure and ground state.", "r²SCAN can give a metal moments that are too large, or that the real one lacks, and can choose the wrong order."], "caution": "The crystal's structure or ground state is in some doubt; see the notes after the results.", "structure": {"cell": {"a": 3.821, "c": 38.22}, "sites": [["Ca", "3a", 0, 0, 0], ["Ca", "6c", 0, 0, 0.2467], ["Y", "3b", 0, 0, 0.5]], "relaxed_in": "r²SCAN", "starting_structure": "a calculated one from the Alexandria database"}, "values": {"mean_charges_e": {"Ca": 0.47, "Y": -1.28}, "charges_of_unlike_sites_e": {"Ca1": -0.23, "Ca2": 0.82}, "mean_basin_volumes_Å3": {"Ca": 32.8, "Y": 60.4}, "electrons_outside_the_atoms_per_formula_unit": 0.13}, "ground_state": {"method": "r²SCAN", "program": "our DFT code", "energy_above_hull_meV_per_atom": 65, "magnetic_order": "antiferromagnetic"}, "notes_on_the_results": {"notes": ["The density has maxima away from the nuclei, whose 0.13 electrons per formula unit belong to no atom.", "The remaining notes are on the crystal's structure and ground state.", "Another structure of this formula, one from Alexandria in space group P4/nmm, lies 29 meV per atom below the crystal."]}, "run_times": {"this_property": ["Our DFT code, r²SCAN single point with Bader charges (8 atoms, 361 k-points, spin-polarised): 48 s on 16 vCPUs (Intel Xeon)."]}}